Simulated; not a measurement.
{"formula": "In5Pb3", "space_group": "P4/mmm", "property": "plasma frequency and Fermi velocity", "method": {"name": "r²SCAN", "program": "The DFT code and BoltzTraP2 26.3.1", "known_error": "In our tests on 28 metals, its plasma frequencies missed the measured ones by 13% in the median and were mostly too high, most of all in the magnets Fe and FeSn, at 1.7 and 2.6 times the measured."}, "notes": ["BoltzTraP2 interpolated the bands from 10746 irreducible k-points. The sums over the Fermi surface are at 300 K, without spin–orbit coupling. The plasma frequency is Drude's, unscreened. All electrons are taken to have one mean free path λ, which isn't calculated. Correlations that make electrons heavier are left out."], "values": {"plasma_frequency_eV": 8.11, "rms_fermi_velocity_1e5_m_per_s": 12.2, "resistivity_times_mean_free_path_1e-16_ohm_m2": 9.64, "lowest_plasma_frequency_eV": 7.65, "highest_plasma_frequency_eV": 8.33, "resistivity_times_mean_free_path_along_best_axis_1e-16_ohm_m2": 8.94, "resistivity_times_mean_free_path_along_worst_axis_1e-16_ohm_m2": 11.4}, "structure": {"cell": {"a": 3.482, "c": 18.577}, "sites": [["In", "1a", 0, 0, 0], ["In", "2g", 0, 0, 0.2341], ["In", "2h", 0.5, 0.5, 0.117], ["Pb", "1b", 0, 0, 0.5], ["Pb", "2h", 0.5, 0.5, 0.3624]], "relaxed_in": "r²SCAN", "starting_structure": "a calculated one from the Alexandria database"}, "ground_state": {"method": "r²SCAN", "program": "dft", "energy_above_hull_meV_per_atom": 20, "magnetic_order": "none"}, "notes_on_the_results": {"notes": ["The plasma frequency is 8.33 eV in the ab plane and 7.65 along c, with a root mean square of 8.11. On their own k-mesh, these sums have 0.48 states per eV and atom at the Fermi level.", "The resistivity times λ is 8.94 × 10⁻¹⁶ Ω m² in the ab plane and 11.4 along c, with a harmonic mean of 9.64."]}, "run_times": {"this_property": ["r²SCAN single point with band energies (8 atoms, 256 k-points, bands at 56 k-points): 28 s on 4 vCPUs (Intel Xeon).", "r²SCAN single point with band energies, 18 runs (8 atoms, 256 k-points): from 8 s (bands at 108 k-points) to 81 s (bands at 1,791 k-points) on 16 vCPUs (Intel Xeon), summing to 10 min.", "BoltzTraP2, band interpolation and Boltzmann transport, 5 runs (8 atoms, 11 bands): from 15 s (108 irreducible k-points) to 45 s (1,512 irreducible k-points) on 4 vCPUs (AMD EPYC), summing to 2.2 min.", "BoltzTraP2, band interpolation and Boltzmann transport, 2 runs (8 atoms, 11 bands): 91 s (4,023 irreducible k-points) and 10 min (10,746 irreducible k-points) on 32 vCPUs (AMD EPYC).", "Together these used 9.2 vCPU-hours."]}}